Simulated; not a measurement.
{"formula": "AcPaHfS6", "space_group": "P-31c", "property": "Bader charges", "method": {"name": "r²SCAN+rVV10, with Bader's analysis of the density", "program": "our DFT code", "known_error": "In our tests on over 100 crystals, our DFT code's and VASP's mean charges of an element differed by 0.01 e in the median, and by about 0.3 e at most, in perchlorates, where our DFT code's match a calculation with all the electrons."}, "notes": ["A Bader charge is not an oxidation state: in a salt it's usually smaller, and in an alloy it also counts how the atoms share the space.", "Our own script averages the atoms' charges, and gives any maximum of the density on a bond between two like atoms of a non-metal or metalloid to those atoms.", "The values leave out spin–orbit coupling.", "The remaining notes are on the crystal's structure and ground state.", "Few compounds of Pa have been made, so a missing competing phase is likelier than usual.", "The gap in r²SCAN+rVV10 is typically 20 to 30% too narrow, by our tests.", "With spin–orbit coupling a gap in r²SCAN+rVV10 is usually too narrow, so it needn't be nearer the real one than the gap without."], "values": {"mean_charges_e": {"Ac": 2.19, "Pa": 2.38, "Hf": 2.27, "S": -1.14}, "mean_basin_volumes_Å3": {"Ac": 25.8, "Pa": 18.5, "Hf": 12.3, "S": 31.3}}, "structure": {"cell": {"a": 6.703, "c": 12.56}, "sites": [["Ac", "2b", 0, 0, 0], ["Pa", "2c", "1/3", "2/3", 0.25], ["Hf", "2d", "2/3", "1/3", 0.25], ["S", "12i", 0.0109, 0.3765, 0.6323]], "relaxed_in": "r²SCAN+rVV10", "starting_structure": "a calculated one from the Alexandria database"}, "ground_state": {"method": "r²SCAN+rVV10", "program": "our DFT code", "energy_above_hull_meV_per_atom": 59, "magnetic_order": "none"}, "run_times": {"this_property": ["Our DFT code, r²SCAN+rVV10 single point with Bader charges (18 atoms, 108 k-points): 28 s on 16 vCPUs (Intel Xeon)."]}}